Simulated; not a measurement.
{"formula": "Pt7Zn12", "space_group": "Pbam", "property": "electric field gradients and quadrupole couplings", "method": {"name": "r²SCAN", "program": "dft", "known_error": "These runs use's own PAW data, which differ from the ground state's."}, "notes": ["The gradients are for atoms at rest. Vzz is the tensor's principal value of largest size. A coupling is the size of eQVzz/h, for the isotope's tabulated quadrupole moment Q (Stone, IAEA, INDC(NDS)-0833, 2021). A site's number counts its element's sites in the structure's order.", "Spin–orbit coupling is left out, which can move the gradients at and beside Pt. In our tests it moved some heavy elements' by next to nothing, and Bi's in Bi₂Se₃ by over half."], "caution": "Some of these results are doubtful; see the notes after them.", "values": {"sites": {"Pt1": {"Vzz_1e21_V_per_m2": -28.6, "asymmetry": 0.36, "Vzz_axis": "along c (towards a neighbouring Pt)"}, "Pt2": {"Vzz_1e21_V_per_m2": -21.1, "asymmetry": 0.36, "Vzz_axis": "along c (towards a neighbouring Pt)"}, "Pt3": {"Vzz_1e21_V_per_m2": -24.8, "asymmetry": 0.36, "Vzz_axis": "along c (towards a neighbouring Pt)"}, "Pt4": {"Vzz_1e21_V_per_m2": -22.0, "asymmetry": 0.1, "Vzz_axis": "along c (towards a neighbouring Pt)"}, "Zn1": {"Vzz_1e21_V_per_m2": -3.41, "asymmetry": 0.32, "isotope": "67Zn", "quadrupole_coupling_size_MHz": 10.1, "highest_NQR_line_MHz": 2.96}, "Zn2": {"Vzz_1e21_V_per_m2": -5.27, "asymmetry": 0.65, "isotope": "67Zn", "quadrupole_coupling_size_MHz": 15.5, "highest_NQR_line_MHz": 4.35}, "Zn3": {"Vzz_1e21_V_per_m2": 1.64, "asymmetry": 0.54, "isotope": "67Zn", "quadrupole_coupling_size_MHz": 4.85, "highest_NQR_line_MHz": 1.39}, "Zn4": {"Vzz_1e21_V_per_m2": -3.92, "asymmetry": 0.25, "isotope": "67Zn", "quadrupole_coupling_size_MHz": 11.6, "highest_NQR_line_MHz": 3.43}, "Zn5": {"Vzz_1e21_V_per_m2": -6.9, "asymmetry": 0.67, "isotope": "67Zn", "quadrupole_coupling_size_MHz": 20.3, "highest_NQR_line_MHz": 5.68}, "Zn6": {"Vzz_1e21_V_per_m2": 10.4, "asymmetry": 0.91, "isotope": "67Zn", "quadrupole_coupling_size_MHz": 30.7, "highest_NQR_line_MHz": 8.24}}}, "structure": {"cell": {"a": 6.953, "b": 28.817, "c": 2.774}, "sites": [["Pt", "2a", 0, 0, 0], ["Pt", "4g", 0.0058, 0.1442, 0], ["Pt", "4g", 0.0381, 0.7188, 0], ["Pt", "4g", 0.0369, 0.5675, 0], ["Zn", "4h", 0.1236, 0.0713, 0.5], ["Zn", "4h", 0.1309, 0.6433, 0.5], ["Zn", "4h", 0.1399, 0.216, 0.5], ["Zn", "4h", 0.183, 0.492, 0.5], ["Zn", "4h", 0.2278, 0.8006, 0.5], ["Zn", "4h", 0.2547, 0.8986, 0.5]], "relaxed_in": "r²SCAN", "starting_structure": "a measured one from the Crystallography Open Database"}, "ground_state": {"method": "r²SCAN", "program": "dft", "energy_above_hull_meV_per_atom": 1, "magnetic_order": "none"}, "notes_on_the_results": {"notes": ["By Löwdin's projections in the DFT code, Pt1's d orbitals hold 9.35 electrons, and dxy + dx²−y² − (dxz + dyz)/2 − dz² is +0.13, with z along the axis of Vzz; Pt3's d orbitals hold 9.34 electrons, and dxy + dx²−y² − (dxz + dyz)/2 − dz² is +0.12, with z along the axis of Vzz; Pt4's d orbitals hold 9.34 electrons, and dxy + dx²−y² − (dxz + dyz)/2 − dz² is +0.11, with z along the axis of Vzz. These counts move charge from anions to cations, so they compare only between sites with like neighbours, and to about 0.03 electron. A positive imbalance makes Vzz more positive, but uneven p orbitals, which aren't counted, often outweigh it.", "The gradient at Pt1, Pt2, Pt3 and Pt4 is what is left of large parts that cancel.", "At Zn1, Zn2, Zn3, Zn4, Zn5 and Zn6, a coarser mesh of k-points may change the gradient by up to a quarter, or by 0.04 × 10²¹ V/m² where it is small.", "We haven't compared a gradient at Pt1, Pt2, Pt3 and Pt4 with measurement, so the known error doesn't cover it.", "Where the asymmetry is near 1, Vzz's sign and axis say little."]}, "run_times": {"this_property": ["r²SCAN single point with electric field gradients (38 atoms, 180 k-points): 88 s on 16 vCPUs (Intel Xeon).", "r²SCAN single point with electric field gradients on a coarser k-mesh as a check (38 atoms, 88 k-points): 55 s on 4 vCPUs (Intel Xeon).", "r²SCAN single point (38 atoms, 168 k-points): 2.5 min on 16 vCPUs (AMD EPYC).", "Together these used 67 vCPU-minutes."]}}